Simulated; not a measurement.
{"property": "migration barrier of a dopant or an impurity", "host": "InGaAs2", "host_structure": "ordered zinc-blende", "guest": "Ni", "defect": "interstitial Ni", "charge": 1, "unpaired_electrons": 1, "choice_of_charge": "A rough first look in r²SCAN tried the charges +2, +1 and 0. This one was taken as the lowest of those over part of the gap. It needn't be the stable one at a given Fermi level.", "definition": "The highest point of the lowest path that was found on which the guest can travel without end in at least one direction, counted from the defect's lowest form (a form is a relaxed local minimum), at a fixed charge and spin. As for diffusion in equilibrium, the path needn't pass through that form, though a guest that starts there has to get out of it first. The guest may take a host atom's site while that atom stays beside it (within 3.3 Å for the lowest form, unless the path has a lower one, and about 4.7 Å on the way, or 0.3 Å more in the larger cell). It leaves out the energy to form the defect, and any trapping at others.", "method": "Plane-wave PAW DFT in our DFT code, on the host's r²SCAN lattice, with the supercell fixed and all atoms free. Forms were relaxed from many starts and joined by climbing-image elastic bands, in r²SCAN at 420 eV, in 64 sites with 2×2×2 k-points. The search then went on from its low forms and hops in 144 sites with one mean-value k-point. In all it took 92 relaxations and 33 bands in r²SCAN. r²SCAN's barrier is from single points on the deciding structures, at 520 eV with 2×2×2 k-points. HSE06's adds to each of those the change from r²SCAN to HSE06 in the 64-site cell, where both relaxed the forms and the bands. HSE06 had no search of its own. The number of unpaired electrons was held, and a path on which it changes could be lower. A charged cell has a uniform background, and no correction, which would nearly cancel in a barrier. There is no zero-point, thermal, spin–orbit or added dispersion term.", "known_errors": "Against measured barriers of interstitials, r²SCAN missed 13 in covalent semiconductors, mostly silicon, by 0.11 eV on average (at worst 0.75 too low); 5 of H, Li and He in TiO₂, SnO₂ and In₂O₃ by 0.42 eV on average (at worst 1.15 too low); and 10 loosely measured ones, most in nitrides, by 0.43 eV on average (at worst 1.15 too low). HSE06 did about as well. None was of a halogen or in HfO₂, ZrO₂ or Al₂O₃, and a measured barrier can include trapping or be along a harder direction. The search can miss a lower form or path. A second one, with other random starts and twice the effort, moved 3 of 97 barriers by over 0.1 eV. VASP, on the same structures, came within 0.02 eV of 18 r²SCAN barriers of closed-shell defects in hosts with a gap, on average, and 0.11 at worst.", "doubts": ["Some of these results are doubtful; see the notes after them."], "migration_barrier_eV": {"r2SCAN": 0.41, "HSE06": null}, "r2SCAN_barrier_is_for_travel": "within the (0 0 1) plane", "why_null": {"HSE06": "The runs for its lowest form or its highest saddle gave no result."}, "directions": {"about": "These are r²SCAN's as relaxed, and those by extent count from form A. Directions and planes are in the conventional cell, and stand for their equivalents, which together may span more dimensions than one path does. All but the lowest had a lighter search, and so are upper bounds.", "r2SCAN_barriers_by_extent_of_travel_eV": {"within the (0 0 1) plane": 0.4, "in all three dimensions": 0.52}}, "path": {"about": "Structures and energies here are r²SCAN's as relaxed, before the final single points, and energies count from form A. A letter stands for all of a form's copies by symmetry, and a hop may be taken either way. Up to five of the lowest forms are listed, with those on the path. Other atoms than those named may lie well off their sites.", "forms": {"A": {"r2SCAN_energy_eV": 0.0, "is": "Ni between the sites. Nearest to the guest are 3 As at 2.34 to 2.42 Å, 2 Ga at 2.55 to 2.60 Å and 1 In at 2.65 Å."}, "B": {"r2SCAN_energy_eV": 0.22, "is": "Ni between the sites. Nearest to the guest are 3 As at 2.40 to 2.51 Å, 1 Ga at 2.58 Å and 2 In at 2.68 Å."}}, "hops": [{"hop": 1, "between": ["A", "A"], "largest_moves": "Ni by 2.5 Å", "r2SCAN_energies_along_it_eV": [0.0, 0.1, 0.34, 0.4, 0.35, 0.12, 0.01], "is_the_highest": true, "its_moments_or_occupations_change_on_the_way": true}, {"hop": 2, "between": ["A", "A"], "largest_moves": "Ni by 1.6 Å", "r2SCAN_energies_along_it_eV": [0.0, 0.09, 0.2, 0.09, 0.01]}], "a_sequence_of_hops_that_repeats": [1, 2], "at_the_highest_saddle": "Nearest to the guest are 2 Ga at 2.49 Å, 1 As at 2.50 Å, 4 As at 2.85 to 2.94 Å and 2 In at 2.85 to 2.86 Å."}, "r2SCAN_as_relaxed_by_sites_in_the_supercell_eV": {"64": 0.42, "144": 0.4, "64, for the larger cell's form and saddle": 0.42}, "structures": {"about": "The cells are the host's r²SCAN ones. The atoms are those within 4.5 Å of the guest, in Å from it, as r²SCAN relaxed them. The saddle needn't lie beside the lowest form.", "space_group": "P-4m2 (115)", "conventional_cell_ang": [[4.153, 0.0, 0.0], [0.0, 4.153, 0.0], [0.0, 0.0, 5.924]], "supercell_ang": [[12.458, 0.0, 11.847], [0.0, 12.458, 11.847], [0.0, -12.458, 11.847]], "lowest_form": ["Ni 0.00 0.00 0.00", "As 2.04 -0.86 0.75", "As -0.03 1.27 -2.02", "As -2.14 -0.85 0.75", "Ga 2.07 1.36 -0.60", "Ga -2.16 1.32 -0.56", "In -0.10 -0.81 2.52", "As -0.05 -2.90 -1.96", "Ga 2.03 -2.95 -0.62", "Ga -2.13 -2.94 -0.61", "In -0.04 -0.84 -3.59", "As 2.04 3.39 0.80", "As -2.13 3.37 0.79", "In -0.05 3.34 2.38", "As -0.05 1.30 4.03"], "highest_saddle": ["Ni 0.00 0.00 0.00", "Ga 0.05 2.19 1.19", "Ga -0.05 -2.19 1.19", "As 0.00 0.00 2.50", "As -2.00 2.01 -0.26", "As 2.00 -2.02 -0.26", "In -2.06 -0.03 -1.97", "In 2.06 0.02 -1.97", "As 2.06 2.07 -0.28", "As -2.06 -2.08 -0.28", "As 0.00 0.00 -3.58"]}, "notes_on_the_results": {"doubts": ["The search reached its limit of time before it had tried every likely hop, so a lower path is likelier than usual."]}, "warnings_in_any_run_including_those_set_aside": {"cutoff_below_recommended": "The cutoff of 420 eV is below the recommended 500 eV.", "changed_orbitals": "An atom's p, d or f electrons moved to other orbitals or atoms between two SCF runs.", "lost_moment": "An atom or the cell lost its initial magnetic moment.", "changed_spin": "The magnetic moment of an atom or the cell changed by 0.1 Bohr magnetons between two SCF runs.", "neb_electronic_states": "The barrier may be based on energies from two different electronic states.", "neb_end_point": "The first end point is at least 0.138 eV higher than another geometry on the same side of the energy maximum, so the barrier from this end point is underestimated."}, "run_times": ["a first look at one charge, with several r²SCAN relaxations side by side, in our DFT code (65 atoms): 2,509 s on 16 vCPUs (AMD EPYC).", "a stretch of the search, which is many r²SCAN relaxations and elastic bands, in our DFT code, 8 runs (65 to 145 atoms): 3,155 to 7,048 s each on 32 vCPUs (AMD EPYC).", "r²SCAN single point, in our DFT code, 2 runs (65 atoms): 110 to 129 s each on 16 vCPUs (AMD EPYC).", "r²SCAN single point, at the higher cutoff and on the finer mesh, in our DFT code, 3 runs (145 atoms): 619 to 891 s each on 16 vCPUs (AMD EPYC).", "relaxations in r²SCAN and then in HSE06, in our DFT code (65 atoms): 801 s on 16 vCPUs (AMD EPYC).", "relaxations in r²SCAN and then in HSE06, in our DFT code (65 atoms): 785 s on 32 vCPUs (AMD EPYC).", "elastic bands in r²SCAN and then in HSE06, with their ends' relaxations, in our DFT code, 4 runs (65 atoms): 2,997 to 6,094 s each on 32 vCPUs (AMD EPYC, Intel Xeon)."]}